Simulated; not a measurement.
{"formula": "Rb2Cu2MnCl6", "space_group": "C2/m", "property": "electric field gradients and quadrupole couplings", "method": {"name": "r²SCAN+U+rVV10 (U = 1.7 eV on Mn)", "program": "dft", "known_error": "In our tests on 74 crystals, none a known magnet or with a U, 83 quadrupole couplings lay typically 10% from the measured ones, but small ones can be far off, and in four salts with nearly degenerate d orbitals Fe's Mössbauer splittings were mostly 1.6 to 3 times too large."}, "notes": ["The gradients are for atoms at rest. Vzz is the tensor's principal value of largest size. A coupling is the size of eQVzz/h, for the isotope's tabulated quadrupole moment Q (Stone, IAEA, INDC(NDS)-0833, 2021). A site's number counts its element's sites in the structure's order.", "The gradients are those of the magnetic state, whose order, uneven filling of the orbitals or slight distortion can give a site a gradient or an asymmetry that the structure's symmetry forbids. Where it makes a site's atoms differ, the largest is given. An NQR line leaves out the hyperfine field of that order, which would split it.", "The remaining notes are on the crystal's structure and ground state.", "r²SCAN binds monovalent Cu in halides too weakly against divalent Cu and the metal, by 0.3 to 0.5 eV for each Cu atom in our tests against measurement. So it makes the real CuCl, CuBr and CuI unstable, and halides with less Cu too stable.", "In our tests on five chlorides and bromides, the gap in r²SCAN with a U was up to 1.5 eV too narrow.", "r²SCAN+U+rVV10 can choose the wrong magnetic order, or give one to a crystal that really has none."], "caution": "Some of these results are doubtful; see the notes after them.", "structure": {"cell": {"a": 12.502, "b": 7.17, "c": 7.198, "beta": 121.27}, "sites": [["Rb", "4i", 0.2349, 0, 0.7126], ["Cu", "4i", 0.4397, 0, 0.2884], ["Mn", "2a", 0, 0, 0], ["Cl", "4i", 0.2376, 0, 0.1797], ["Cl", "8j", 0.0334, 0.2398, 0.2807]], "relaxed_in": "r²SCAN+U+rVV10 (U = 1.7 eV on Mn)", "starting_structure": "a calculated one from the Alexandria database"}, "values": {"sites": {"Rb": {"Vzz_1e21_V_per_m2": 0.36, "asymmetry": 0.92, "isotope": "87Rb", "quadrupole_coupling_size_MHz": 1.15, "highest_NQR_line_MHz": 0.651}, "Cu": {"Vzz_1e21_V_per_m2": 12.0, "asymmetry": 0.0, "Vzz_axis": "at 80° to its shortest bond (to Cl)", "isotope": "63Cu", "quadrupole_coupling_size_MHz": 63.6, "highest_NQR_line_MHz": 31.8}, "Mn": {"Vzz_1e21_V_per_m2": 1.49, "asymmetry": 0.28, "isotope": "55Mn", "quadrupole_coupling_size_MHz": 11.9, "highest_NQR_line_MHz": 3.5}, "Cl1": {"Vzz_1e21_V_per_m2": 11.4, "asymmetry": 0.1, "isotope": "35Cl", "quadrupole_coupling_size_MHz": 22.4, "highest_NQR_line_MHz": 11.2}, "Cl2": {"Vzz_1e21_V_per_m2": 9.68, "asymmetry": 0.41, "isotope": "35Cl", "quadrupole_coupling_size_MHz": 19.1, "highest_NQR_line_MHz": 9.82}}}, "ground_state": {"method": "r²SCAN+U+rVV10", "program": "dft", "energy_above_hull_meV_per_atom": 42, "magnetic_order": "antiferromagnetic"}, "notes_on_the_results": {"notes": ["By Löwdin's projections, Cu's d orbitals hold 9.85 electrons, and dxy + dx²−y² − (dxz + dyz)/2 − dz² is +0.03, with z along the axis of Vzz. These counts move charge from anions to cations, so they compare only between sites with like neighbours, and to about 0.03 electron. A positive imbalance makes Vzz more positive, but uneven p orbitals, which aren't counted, often outweigh it.", "Where the asymmetry is near 1, Vzz's sign and axis say little."]}, "run_times": {"this_property": ["r²SCAN+U+rVV10 single point with electric field gradients (22 atoms, 72 k-points, spin-polarised): 54 s on 16 vCPUs (Intel Xeon).", "r²SCAN+U+rVV10 single point (22 atoms, 72 k-points, spin-polarised): 77 s on 16 vCPUs (Intel Xeon).", "Together these used 35 vCPU-minutes."]}}